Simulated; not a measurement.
{"formula": "C12H8BrClN2O4", "space_group": "P-1", "property": "refractive index and optical absorption", "method": {"name": "r²SCAN+rVV10 by independent particles, moved to HSE06's gap, without excitons, local fields, phonons or spin–orbit coupling", "program": "dft", "known_error": "In our tests on three crystals of molecules or rare-gas atoms the refractive index was 6 to 9% too high, partly because their relaxed cells are denser than the measured ones."}, "notes": ["Local fields, which are strong in a molecule or a molecular ion, would lower the index most along its bonds, and can halve the birefringence, though they hardly changed a carbonate's.", "The onsets rest on HSE06's gap, which is too narrow in such crystals, and leave out excitons, which lower a real edge and so take back much of that error, or reverse it. In our two tests, that gap lay 0.3 and 0.4 eV above the measured edge of absorption.", "Coordinates of k are in the reciprocal axes of the conventional cell.", "The remaining notes are on the crystal's structure and ground state.", "In a crystal of molecules, the gap in r²SCAN+rVV10 was typically 35 to 45% narrower than by G₀W₀ in our tests."], "structure": {"cell": {"a": 8.052, "b": 8.915, "c": 9.118, "alpha": 87.79, "beta": 76.64, "gamma": 81.17}, "sites": [["C", "2i", 0.0252, 0.1905, 0.0756], ["C", "2i", 0.0562, 0.7749, 0.042], ["C", "2i", 0.1094, 0.5895, 0.8023], ["C", "2i", 0.1703, 0.64, 0.0355], ["C", "2i", 0.1831, 0.0271, 0.4033], ["C", "2i", 0.1987, 0.5437, 0.9135], ["C", "2i", 0.2808, 0.9535, 0.5145], ["C", "2i", 0.2799, 0.0341, 0.6431], ["C", "2i", 0.3611, 0.9702, 0.7539], ["C", "2i", 0.369, 0.8044, 0.4973], ["C", "2i", 0.443, 0.8214, 0.7337], ["C", "2i", 0.4492, 0.7372, 0.6076], ["H", "2i", 0.033, 0.8507, 0.1369], ["H", "2i", 0.1142, 0.0867, 0.0792], ["H", "2i", 0.098, 0.2201, 0.3247], ["H", "2i", 0.2134, 0.1495, 0.655], ["H", "2i", 0.2356, 0.6086, 0.1257], ["H", "2i", 0.2856, 0.4374, 0.9057], ["H", "2i", 0.3634, 0.0334, 0.8522], ["H", "2i", 0.4817, 0.3772, 0.4054], ["O", "2i", 0.1195, 0.9551, 0.3255], ["O", "2i", 0.1702, 0.1768, 0.4008], ["O", "2i", 0.407, 0.3842, 0.1674], ["O", "2i", 0.4572, 0.1702, 0.0493], ["N", "2i", 0.0016, 0.7177, 0.8053], ["N", "2i", 0.4672, 0.2494, 0.1528], ["Br", "2i", 0.1361, 0.4631, 0.6334], ["Cl", "2i", 0.3939, 0.6995, 0.3365]], "relaxed_in": "r²SCAN+rVV10", "starting_structure": "a measured one from the Crystallography Open Database"}, "values": {"refractive_index_at_long_wavelengths": 1.82, "electronic_permittivity": 3.3, "refractive_index_at_589_nm": 1.88, "refractive_index_at_589_nm_by_polarisation": {"at 38° from a": 1.52, "at 41° from b": 1.97, "at 26° from c": 2.08}, "birefringence_at_long_wavelengths": 0.493, "birefringence_at_589_nm": 0.557, "abbe_number": 17, "onset_of_direct_absorption_at_1_per_μm_eV": 3.36, "onset_above_band_gap_eV": 0.11, "onset_of_direct_absorption_at_10_per_μm_eV": 3.7, "direct_absorption_at_589_nm_per_μm": 0, "efficiency_of_an_ideal_solar_cell_0.5_μm_thick_by_direct_absorption_percent": 1.8}, "ground_state": {"method": "r²SCAN+rVV10", "program": "dft", "energy_above_hull_meV_per_atom": 399, "magnetic_order": "none"}, "notes_on_the_results": {"notes": ["Every transition is moved up by 0.82 eV, which makes the least direct gap 3.35 eV, as in HSE06. The band gap in HSE06 is 3.24 eV, and without phonons nothing is absorbed between the two.", "The transition across r²SCAN+rVV10's least direct gap, at a point near k = (0.14, 0.21, −0.28), is weak: its Kane energy 2|p|²/m is 0.04 eV, as a mean over polarisations. The first transition at that point whose mean Kane energy is 1 eV or more lies 0.75 eV higher.", "Some polarisation reaches 1 per μm at 3.35 eV, and each has done so by 4.52 eV. But they don't all reach it at once until 4.76 eV.", "Up to 10 eV, the mean ε₂, smoothed by 0.1 eV, has peaks of 1.9 at 4.2 eV, 4.9 at 5.8 eV, 3.0 at 6.5 eV and 2.4 at 7.1 eV."]}, "run_times": {"this_property": ["HSE06 single point with band energies (56 atoms, 18 k-points, bands at 7 k-points): 51 s on 32 vCPUs (Intel Xeon).", "r²SCAN+rVV10 single point with independent-particle optics (56 atoms, 36 k-points, 249 bands, k·p interpolation between the k-points): 90 s on 16 vCPUs (Intel Xeon).", "r²SCAN+rVV10 single point with independent-particle optics (56 atoms, 36 k-points, 1 k-point for the optics, 81 empty bands): 58 s on 16 vCPUs (Intel Xeon).", "Together these used 67 vCPU-minutes."]}}